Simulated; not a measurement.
{"formula": "Ba5SrSb4", "space_group": "C2/m", "property": "Bader charges", "method": {"name": "r²SCAN+rVV10, with Bader's analysis of the density", "program": "our DFT code", "known_error": "In our tests on over 100 crystals, our DFT code's and VASP's mean charges of an element differed by 0.01 e in the median, and by about 0.3 e at most, in perchlorates, where our DFT code's match a calculation with all the electrons."}, "notes": ["A Bader charge is not an oxidation state: in a salt it's usually smaller, and in an alloy it also counts how the atoms share the space.", "Our own script averages the atoms' charges, and gives any maximum of the density on a bond between two like atoms of a non-metal or metalloid to those atoms.", "Electrons between the atoms, as in an electride, count as an atom's unless the density has a maximum there.", "The values leave out spin–orbit coupling."], "caution": "The crystal's structure or ground state is in some doubt; see the notes after the results.", "structure": {"cell": {"a": 17.918, "b": 5.682, "c": 8.503, "beta": 89.8}, "sites": [["Ba", "2a", 0, 0, 0], ["Ba", "4i", 0.3417, 0, 0.9847], ["Ba", "4i", 0.3415, 0, 0.5191], ["Sr", "2c", 0, 0, 0.5], ["Sb", "4i", 0.1852, 0, 0.2495], ["Sb", "4i", 0.4843, 0, 0.2553]], "relaxed_in": "r²SCAN+rVV10", "starting_structure": "a calculated one from the Alexandria database"}, "values": {"mean_charges_e": {"Ba": 1.24, "Sr": 1.4, "Sb": -1.9}, "mean_basin_volumes_Å3": {"Ba": 32.8, "Sr": 24.7, "Sb": 61.0}}, "ground_state": {"method": "r²SCAN+rVV10", "program": "our DFT code", "energy_above_hull_meV_per_atom": 78, "magnetic_order": "none"}, "notes_on_the_results": {"notes": ["The remaining notes are on the crystal's structure and ground state.", "The ground state's bands, in r²SCAN+rVV10, touch or overlap only slightly, and that functional can close a real gap."]}, "run_times": {"this_property": ["Our DFT code, r²SCAN+rVV10 single point with Bader charges (10 atoms, 192 k-points): 17 s on 16 vCPUs (AMD EPYC)."]}}